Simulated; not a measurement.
{"formula": "Ti6In2C", "space_group": "Fm-3m", "property": "relaxed structure and formation energy", "method": {"name": "r²SCAN", "program": "dft", "known_error": "On alloys and other crystals with few anions or none in our tests, it missed measured formation enthalpies by 0.05 eV per atom and volumes by 1.5% on average. Its competing phases and elements may have used any of our builds. Put on one zero, their energies agreed within 0.13 meV per atom in nine of ten, but about one magnetic run in fifty ended in another state."}, "notes": ["A learned potential took the relaxation's first steps, and DFT finished it. No distortion of lower symmetry was looked for, except any that an order of spins or orbitals brings, so the crystal may be unstable against one.", "The hull is built from a list of measured and predicted phases of these elements, in the same method. Most of those were relaxed by a learned potential and then loosely by DFT, which in a few left the potential's cell as it was.", "In our tests the cohesive energies of 22 transition metals missed by 0.4 eV per atom on average, and a compound carries its elements' errors in proportion.", "The states at the Fermi level are averaged over about 0.1 eV.", "The formation energy is relative to ω-Ti (lower in r²SCAN than its usual form), tetragonal In and graphite.", "Our list of phases has no other structure of this formula, so none was compared.", "r²SCAN can give a metal moments that are too large, or that the real one lacks, and can choose the wrong order."], "structure": {"cell": {"a": 8.427}, "sites": [["Ti", "24e", 0.2524, 0, 0], ["In", "8c", 0.25, 0.25, 0.25], ["C", "4a", 0, 0, 0]], "relaxed_in": "r²SCAN", "before_relaxation": {"source": "a calculated one from the Alexandria database", "space_group": "Fm-3m", "cell": {"a": 8.429}, "sites": [["Ti", "24e", 0.2535, 0, 0], ["In", "8c", 0.25, 0.25, 0.25], ["C", "4a", 0, 0, 0]]}}, "values": {"formation_energy_eV_per_atom": -0.416, "energy_above_hull_meV_per_atom": 30, "cohesive_energy_eV_per_atom": 4.92, "band_gap_eV": 0.0, "states_at_fermi_level_per_eV_per_atom": 0.81, "unenhanced_sommerfeld_coefficient_mJ_per_K2_per_mol_of_atoms": 1.9, "density_g_per_cm3": 5.87, "volume_Å3_per_atom": 16.62, "magnetic_order": "ferromagnetic", "kind_of_order_is_decided_in_this_method": true, "net_moment_μB_per_formula_unit": 5.34, "dimensions_of_bonding": 3, "is_polar": false, "nearest_neighbours_Å": {"Ti–C": 2.13, "Ti–In": 2.98}, "neighbours": {"Ti": "1 C at 2.13 Å, 8 Ti (4 at 2.95 and 4 at 3.01 Å) and 4 In at 2.98 Å", "In": "12 Ti at 2.98 Å [cuboctahedron]", "C": "6 Ti at 2.13 Å [CTi₆ octahedron]"}, "lowest_mixture_of_other_formulas": [{"formula": "Ti3InC", "space_group": "Pm-3m", "share_of_atoms": 0.556, "formation_energy_eV_per_atom": -0.645, "structure_is_from": "the Materials Project"}, {"formula": "Ti3In", "space_group": "I4/mmm", "share_of_atoms": 0.444, "formation_energy_eV_per_atom": -0.197, "structure_is_from": "the Materials Project"}], "energy_above_that_mixture_meV_per_atom": 30}, "run_times": {"relaxation_and_ground_state": ["The learned potential PET-MAD, first guess at the structure, which DFT may not use (9 atoms): 32 s on 4 vCPUs (AMD EPYC).", "r²SCAN single point, 14 runs: from 6 s (9 atoms, 6×6×6 k-mesh, light settings) to 33 s (18 atoms, 108 k-points, spin-polarised, light settings) on 4 vCPUs (AMD EPYC), summing to 4.2 min.", "r²SCAN single point, 5 runs (18 atoms, spin-polarised): from 13 s (108 k-points, light settings) to 23 s (432 k-points) on 16 vCPUs (AMD EPYC), summing to 91 s.", "r²SCAN relaxation, 5 runs (spin-polarised): from 11 s (9 atoms, 7×7×7 k-mesh, 5 steps) to 38 s (18 atoms, 150 k-points, 7 steps) on 16 vCPUs (AMD EPYC), summing to 2.1 min.", "r²SCAN single point with band energies (9 atoms, 864 k-points, bands at 68 k-points, spin-polarised): 10 s on 16 vCPUs (AMD EPYC).", "Together these used 79 vCPU-minutes."]}}